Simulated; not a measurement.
{"step": "Ru(CH3CH(CH2)CH3)F4* + H* → RuF4* + CH3CH(CH3)CH3*", "abbreviations": {"CH3CH(CH2)CH3": "isobutyl, C4H9"}, "face": "RuAl(110)", "about": "Part of a network of reactions for the thermal atomic layer deposition of RuAl on itself. The slab was cut from the crystal at rev-vdW-DF2's lattice (a = 2.993 Å), and is 6.3 Å thick, with its lowest 50% of atoms held and Al and Ru outermost. In rev-vdW-DF2 its surface energy is 42% above that of the lowest face that was tried, (100), at chemical potentials midway between those of the film's equilibria with its two neighbouring solids. In rev-vdW-DF2's tests of this slab with Cl, CO and an adatom, a finer k-mesh than the energies' moved an energy of adsorption by up to 0.007 eV (0.4%), a wider cell (where the site was the same) by 0.01 eV (0.6%), and more held layers by 0.05 eV (2.7%), where the percentages are of those energies' mean size. The clean slab has no moment in rev-vdW-DF2, but r²SCAN+rVV10 has a magnetic state that is 1 meV an atom lower, which isn't used.", "method": "Plane-wave PAW DFT in our DFT code. rev-vdW-DF2 made the structures and vibrations, from starts that learned potentials proposed, and r²SCAN+rVV10, optB88-vdW and RPBE are single points on those structures. optB88-vdW is close kin to rev-vdW-DF2, so their agreement shows little, and RPBE has no dispersion, so it binds large fragments too weakly. A star marks what is adsorbed. Each fragment is alone in its cell on a clean face, where a film that grows is crowded and rough. Energies are electronic, with no zero-point energy unless they say so. The slab is Al32Ru32, with its lowest 32 atoms held, in a cell of 1.01 nm² by 25 Å, with a dipole correction. Its k-mesh is 2×2 shifted for structures and 3×3 for energies, which are extrapolated from a Gaussian smearing of 0.2 eV. Each energy had a search for lower electronic states. rev-vdW-DF2's also tested for a magnet, and the other methods have spin only where it found one. Wavenumbers are with the slab held still, so by the reduced mass the stretch of a bond to one of its atoms is too low, by up to about half where that atom is much the lighter. Reactants and products are each at their lowest found, and apart, from runs that aren't among those timed here. Atoms count as bonded within 1.22 times the sum of their covalent radii plus 0.1 Å, and hollows of different stacking aren't told apart.", "search": "The learned potential PET-MAD began 18 scans and 40 guesses with the bonds half made, and refined the lowest, which it also tried at 24 other places. Another learned potential climbed from 32 copies of the lowest tops. DFT tried 2 of the lowest paths, and a lower one may exist. Moves between sites and conformers are taken to be faster than the step. One calculator jumped between all these structures, which is the likely cause of any warning on its trajectory's energy.", "known_errors": ["Against 15 barriers of small molecules on Ru, Rh, Ir and NiAl, derived from measurements (three are those of functionals that match molecular beams, one of them RPBE), the mean absolute error was 0.41 eV (46% of the mean size) in rev-vdW-DF2, 0.50 (55%) in r²SCAN+rVV10, 0.35 (39%) in optB88-vdW and 0.16 (18%) in RPBE. On average rev-vdW-DF2 put the 7 from the gas 0.56 eV (77%) too low, the 5 splittings on the surface 0.29 eV (31%) too low and the 3 recombinations 0.28 eV (22%) too high. In rev-vdW-DF2, 29 differences between them of over 0.2 eV (0.87 on average) were 58% off, and 86% had the right sign. So rev-vdW-DF2 missed our pass mark (0.2 eV and 25%, with differences under 50% off and 85% right in sign). RPBE met it. Trends between faces are barely tested. No measured case had a halogen, a precursor or a large ligand, or was on Mo or a silicide.", "In all 26 whole reactions that were checked against tabulated enthalpies (of metal halides, carbonyls and RuO₄), all four methods put the way from the gaseous precursor to the film too far uphill, by a mean 1.6 to 1.9 eV a molecule (47% to 57% of the mean size). Their spread doesn't show this error, and how it's shared among the steps is unknown.", "A random 162 steps were searched again on PET-MAD alone, about three times as hard and from another seed. In rev-vdW-DF2 its top was over 0.1 eV lower (about 14% of a typical barrier) in 24, and that much higher in 11. Only 10 of the lower ones were converged saddles that lead to the products, and those were at most 0.5 eV lower.", "As a test of the program alone, VASP made r²SCAN+rVV10 single points on the same structures for 1099 steps of smaller fragments without spin. Its barriers differed from our DFT code's by a mean 0.004 eV (0.6% of their mean size), and by at most 0.03."], "outcome": "The top is a saddle that was converged on DFT's forces, with a negative curvature along its mode. DFT relaxations from its two sides gave the structures before and after it. Those could stop at 0.05 eV/Å, so either may be a shelf and no true minimum.", "top_above_the_reactants_eV": {"rev-vdW-DF2": 1.39, "r²SCAN+rVV10": 1.52, "optB88-vdW": 1.31, "RPBE": 1.66, "range": "0.35 eV, 24% of their mean size (0.21 eV without RPBE)"}, "reaction_energy_eV": {"rev-vdW-DF2": -0.39, "r²SCAN+rVV10": -0.19, "optB88-vdW": -0.46, "RPBE": -0.39, "range": "0.27 eV, 76% of their mean size (0.27 eV without RPBE)", "signs": "agree"}, "rates": {"about": "By transition-state theory, at kT/h over the highest in free energy of the top and the two sides, with no tunnelling, diffusion or count of equivalent paths. Where two fragments meet, a constant is per site, and is to be multiplied by both coverages. The adsorbate's atoms vibrate harmonically on a rigid slab, with imaginary modes and those under 50 cm⁻¹ raised to that, which understates the entropy of what is loosely bound.", "°C": [200, 300, 400], "forward": {"rev-vdW-DF2_zero_point_change_to_the_top_eV": -0.01, "rev-vdW-DF2_prefactor_over_the_top_at_300_°C_per_s": "3.9e+12", "log10_rate_constant_per_s": {"rev-vdW-DF2": [-2.1, 0.5, 2.3], "r²SCAN+rVV10": [-3.6, -0.7, 1.3], "optB88-vdW": [-1.4, 1.1, 2.8], "RPBE": [-5.0, -1.9, 0.3], "range": [3.6, 3.0, 2.5], "range_without_RPBE": [2.2, 1.8, 1.5]}}, "backward": {"rev-vdW-DF2_zero_point_change_to_the_top_eV": -0.09, "rev-vdW-DF2_prefactor_over_the_top_at_300_°C_per_s": "8.2e+11", "log10_rate_constant_per_s": {"rev-vdW-DF2": [-6.1, -2.9, -0.7], "r²SCAN+rVV10": [-5.4, -2.3, -0.2], "optB88-vdW": [-6.0, -2.9, -0.7], "RPBE": [-8.9, -5.3, -2.7], "range": [3.5, 3.0, 2.5], "range_without_RPBE": [0.7, 0.6, 0.5]}}}, "in_rev-vdW-DF2": {"apart": {"Ru(CH3CH(CH2)CH3)F4*": "Ru to 2 Al and 1 Ru; F to 1 Al (×4)", "H*": "H to 2 Ru", "RuF4*": "Ru to 4 Al and 1 Ru; F to 1 Al (×4)", "CH3CH(CH3)CH3*": "no bond to the slab"}, "along_the_path": {"before": {"eV_against_the_top_on_the_structures_mesh": -0.07, "parting_Ru1–C2_Å": 2.19, "forming_C2–H19_Å": 2.12, "bonded": "Ru to 1 Ru; F to 1 Al (×4)"}, "top": {"eV_against_the_top_on_the_structures_mesh": 0.0, "parting_Ru1–C2_Å": 2.25, "forming_C2–H19_Å": 1.71, "bonded": "Ru to 1 Ru; F to 1 Al (×4)"}, "after": {"eV_against_the_top_on_the_structures_mesh": -1.79, "parting_Ru1–C2_Å": 4.29, "forming_C2–H19_Å": 1.1, "bonded": "Ru to 4 Al and 1 Ru; F to 1 Al (×4)"}}, "at_the_top": {"bonds_to_the_slab_Å": {"Ru1–Ru(s)": [2.5], "F15–Al(s)": [1.8], "F16–Al(s)": [1.83], "F17–Al(s)": [1.82], "F18–Al(s)": [1.8]}, "own_bonds_Å": {"Ru1–C2": 2.25, "C2–C5": 1.55, "C5–C7": 1.53, "C5–C11": 1.53, "Ru1–F15": 2.15, "Ru1–F16": 2.13, "Ru1–F17": 2.13, "Ru1–F18": 2.15, "Ru1–H19": 1.61}, "bader_charge_e": -2.23, "bader_charges_e": {"Ru1": 1.05, "C2": -0.11, "C5": 0.08, "C7": 0.02, "C11": 0.02, "F15": -0.82, "F16": -0.8, "F17": -0.8, "F18": -0.82}, "work_function_eV": {"clean": 4.91, "with_it": 4.95}, "d_band_centre_of_the_bonded_atoms_when_clean_eV": -0.83, "largest_move_of_a_slab_atom_Å": 0.37, "wavenumbers_cm-1": "457i 48 53 63 69 78 116 136 164 178 195 216 232 242 266 300 313 322 331 341 357 361 394 402 414 423 497 591 770 803 899 921 941 1063 1068 1152 1163 1191 1244 1258 1342 1360 1405 1431 1436 1444 1458 1973 2566 2925 2929 2962 2982 2987 3016 3020 3023", "structure_Å": "Ru1 0.00 0.00 2.09; C2 -0.69 -1.00 3.99; H3 -1.25 -0.34 4.66; H4 0.20 -1.38 4.51; C5 -1.58 -2.17 3.51; H6 -1.61 -2.21 2.38; C7 -3.03 -2.00 3.97; H8 -3.66 -2.81 3.57; H9 -3.09 -2.03 5.07; H10 -3.46 -1.04 3.63; C11 -1.03 -3.52 3.97; H12 -1.02 -3.57 5.07; H13 -0.01 -3.68 3.60; H14 -1.67 -4.34 3.60; F15 0.77 -2.01 1.95; F16 2.11 0.23 2.05; F17 -0.45 2.09 2.00; F18 -2.15 0.10 1.94; H19 0.21 0.41 3.64; Ru(s) 0.12 0.15 -0.40; Al(s) 0.99 -2.40 0.20; Al(s) 2.72 0.16 0.32; Al(s) -0.75 2.62 0.28; Al(s) -2.59 0.14 0.20"}}, "notes_on_the_results": {"doubts": ["RuF4* has a moment, but r²SCAN+rVV10 would make the whole slab a magnet. So that method ran without spin, and its energy includes rev-vdW-DF2's change with spin, of -0.00 eV."]}, "run_times": ["a search for a fragment's poses with the learned potential PET-MAD (82 atoms): 922 s on 16 vCPUs (Intel Xeon).", "a search for a step's saddles with the learned potential PET-MAD (83 atoms): 1,448 s on 16 vCPUs (Intel Xeon).", "rev-vdW-DF2 search for a saddle and its ends in our DFT code, with the learned potential PET-MAD choosing the steps (83 atoms): 863 s on 16 vCPUs (AMD EPYC).", "rev-vdW-DF2 relaxation of a slab in our DFT code (64 atoms): 22 s on 16 vCPUs (AMD EPYC).", "rev-vdW-DF2 single point on a slab in our DFT code, with a search for lower electronic states, 3 runs (64 to 83 atoms): 15 to 634 s each on 16 vCPUs (AMD EPYC, Intel Xeon).", "r²SCAN+rVV10 single point on a slab in our DFT code, with a search for lower electronic states, 2 runs (64 to 83 atoms): 202 to 229 s each on 16 vCPUs (Intel Xeon).", "optB88-vdW single point on a slab in our DFT code, with a search for lower electronic states, 2 runs (64 to 83 atoms): 29 to 52 s each on 16 vCPUs (AMD EPYC).", "RPBE single point on a slab in our DFT code, with a search for lower electronic states, 2 runs (64 to 83 atoms): 24 to 50 s each on 16 vCPUs (AMD EPYC, Intel Xeon).", "searches for saddles and their ends with a learned potential, and not DFT (83 atoms): 46 s on one shared H100.", "rev-vdW-DF2 force constants of an adsorbate by finite differences in our DFT code, 4 runs (83 atoms): 222 to 638 s each on 16 vCPUs (AMD EPYC, Intel Xeon)."]}